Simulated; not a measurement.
{"formula": "Mg2Ni3Si", "space_group": "R-3m", "property": "surface energy and work function", "of": {"face": "(1 0 -1 1)", "terminations": ["Mg, with Ni at 0.50 Å beneath it as cut", "Ni2Si, with Mg at 1.50 Å beneath it as cut"]}, "method": {"name": "r²SCAN on a slab", "program": "dft", "known_error": "In our r²SCAN tests, work functions were 0.2 eV too low on average and up to 0.7 (37 faces of 16 crystals), and five elements' mean surface energies within 21% of measurement; compounds' are untested."}, "notes": ["The slab has no spin, so any moment that Ni would take up at the face is left out.", "The surface stress is rough: in our test on one face of a metal, it went from 0.8 to 1.9 N/m with the mesh and the thickness.", "The slab's two sides differ, so its energy and stress are their means, and any pair of numbers is in the order of the terminations.", "The slab is bare and stoichiometric. A learned potential (PET-OMat) chose its cut and starting positions, from which r²SCAN relaxed it, with its middle held. A reconstruction may have been missed, and no other thickness was tried."], "structure": {"cell": {"a": 4.949, "c": 10.97}, "sites": [["Mg", "6c", 0, 0, 0.3746], ["Ni", "9d", 0.5, 0, 0.5], ["Si", "3a", 0, 0, 0]], "relaxed_in": "r²SCAN", "starting_structure": "a calculated one from the Materials Project", "slab": {"atoms": 24, "thickness_A": 16.0, "surface_cell": {"a": 4.64, "b": 4.64, "gamma": 115.5}}}, "values": {"mean_surface_energy_J_per_m2": 1.89, "work_function_eV": [3.98, 4.97], "mean_tensile_surface_stress_averaged_over_directions_N_per_m": 1.0, "outer_atoms_move_out_from_slab_middle_A": [{"Mg": 0.01}, {"Ni": -0.12, "Si": -0.01}]}, "ground_state": {"method": "r²SCAN", "program": "dft", "energy_above_hull_meV_per_atom": 0, "magnetic_order": "none"}, "notes_on_the_results": {"notes": ["The cut breaks 30.9 Mg–Ni (2.69 to 2.83 Å), 15.4 Mg–Si (2.89 Å), 10.3 Ni–Ni (2.47 Å), 5.1 Mg–Mg (3.00 Å) and 5.1 Ni–Si (2.32 Å) bonds per nm², for the two new faces together.", "Another cut of this face gives 1.92 J/m²."]}, "run_times": {"this_property": ["The learned potential PET-OMat, first guess at the structure, which DFT may not use (6 atoms): 9 s on 4 vCPUs (AMD EPYC).", "The learned potential PET-OMat, screening and relaxations of candidate slabs, 3 runs (at most 112 atoms): from 28 s (1 face) to 2.5 min (12 faces) on 16 vCPUs, summing to 3.9 min.", "r²SCAN relaxation in a fixed cell, 6 runs (cell with vacuum): from 21 s (24 atoms, 64 k-points, 4 steps) to 2.0 min (60 atoms, 32 k-points, 4 steps) on 16 vCPUs (AMD EPYC), summing to 6.5 min.", "r²SCAN single point, 9 runs: from 26 s (24 atoms, 121 k-points, cell with vacuum) to 3.1 min (60 atoms, 72 k-points, cell with vacuum) on 16 vCPUs (AMD EPYC), summing to 12 min.", "r²SCAN single point, 3 runs (6 atoms): from 34 s (2,178 k-points) to 70 s (2,640 k-points) on 4 vCPUs (AMD EPYC), summing to 2.3 min.", "Together these used 6.2 vCPU-hours.", "These runs were for 6 cuts of its faces together."]}}